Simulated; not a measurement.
{"formula": "La3Ir2Cu2Ge4", "space_group": "Immm", "property": "optical response and colour of a metal", "method": {"name": "r²SCAN", "program": "dft", "known_error": "In our tests on 21 metals, its reflectance near 633 nm missed the measured one by 4 percentage points in the median, but by 19 to 28 in copper, TiN and AuAl₂, and in an earlier test by 38 in VN."}, "notes": ["The spectrum is that of independent particles, without local fields or spin–orbit coupling. The free electrons' damping isn't calculated, but taken as 0.1 eV. The transitions between bands are smeared by 0.1 eV, and their lifetimes, which would smooth peaks and dips, are left out.", "A reflectance is a flat surface's at normal incidence, and the colour is that of its mirror reflection in daylight. They and ε are means over polarisations. The film is free-standing and has that mean ε, and the sunlight is AM1.5G. The sphere is far smaller than the wavelength, and a value for a range is a mean over photon energy. The dip is the lowest clear local minimum from 390 to 750 nm, and its place is only rough.", "r²SCAN misplaces the f levels of La, so the transitions from or to them are unreliable.", "The lowest plasmon is taken as the first energy at which ε₁ rises through zero with an ε₂ under 2, or under 5 if that zero is sharp. The strongest peak of energy loss can lie far higher. Over 8 eV ε₁ often grazes zero, so the plasmon can be many eV wide, and another zero could have counted. Its energy hasn't been tested against measurement."], "values": {"unscreened_plasma_energy_of_free_electrons_eV": 3.19, "least_unscreened_plasma_energy_over_polarisations_eV": 2.99, "polarisation_of_plasmon_and_onset": "along c", "lowest_plasmon_eV": 14.48, "interband_onset_eV": null, "reflectance_percent": {"450 nm": 42, "550 nm": 45, "633 nm": 47, "650 nm": 47}, "permittivity_at_633_nm": {"ε1": 5.8, "ε2": 16}, "dip_in_reflectance": {"wavelength_nm": 410, "reflectance_percent": 38}, "interband_ε2": {"0.5 eV": 37, "0.75 eV": 22, "1 eV": 23, "1.25 eV": 15, "1.5 eV": 16, "2 eV": 16, "3 eV": 11, "5 eV": 9.2}, "colour_CIELAB": {"L*": 73, "a*": 0, "b*": 4, "C*": 4}, "sunlight_absorbed_by_an_opaque_piece_percent": 51, "daylight_through_a_10_nm_film_percent": 29, "width_of_hyperbolic_range_eV": 0.0, "absorption_of_a_small_sphere_in_water_um2_per_um3": {"400 to 700 nm": 16, "700 to 1350 nm": 5.8}, "mean_interband_ε2_from_800_to_2500_nm": 21}, "structure": {"cell": {"a": 4.25, "b": 4.224, "c": 24.878}, "sites": [["La", "2a", 0, 0, 0], ["La", "4j", 0.5, 0, 0.3511], ["Ir", "4i", 0, 0, 0.2493], ["Cu", "4j", 0.5, 0, 0.0967], ["Ge", "4i", 0, 0, 0.4486], ["Ge", "4j", 0.5, 0, 0.1958]], "relaxed_in": "r²SCAN", "starting_structure": "a guess, made by putting other elements into another crystal's structure, and relaxing or resizing it with learned potentials"}, "ground_state": {"method": "r²SCAN", "program": "dft", "energy_above_hull_meV_per_atom": 0, "magnetic_order": "none"}, "notes_on_the_results": {"notes": ["The free electrons' plasma energy is 3.19 eV (3.0 along a, 3.1 along b and 3.5 along c). The plasmon is given for light polarised along c, where the crystal conducts best. That polarisation's ε₁ first rises through zero at 2.10 eV, but with an ε₂ of 11 that is too damped to count as a plasmon. The lowest zero that is sharp, or has little loss, is the plasmon at 14.48 eV.", "For light polarised along c, the ε₂ of the transitions between bands is already over 1 at 0.3 eV, the lowest energy that is looked at, so no onset is given. A clear window, in which it stays under 1 just above the plasmon, is looked for only where the plasmon lies under 5 eV.", "At 633 nm, by axis, ε is 9.6 + 17i along a, 8.9 + 19i along b and −1.0 + 12i along c.", "The absorption of a small sphere of it in water has no strong, clear peak between 0.5 and 5 eV, but rises to 49 μm² per μm³ by 5 eV. The sphere's plasmon needs ε₁ near −3.5 and a small ε₂.", "From 0.70 eV to 2.09 eV, ε₁ is negative for one polarisation and positive for another, and that is the widest of several such stretches. But to count as hyperbolic it has to be larger in size than ε₂ in both, and no such range is 0.05 eV wide. Within that stretch it comes nearest at 1.24 eV, where ε is 8.7 + 11i along a, 8.6 + 14i along b and −14 + 23i along c."]}, "run_times": {"this_property": ["r²SCAN single point with independent-particle optics (11 atoms, 280 k-points, 193 bands, k·p interpolation between the k-points): 4.1 min on 4 vCPUs (AMD EPYC)."]}}